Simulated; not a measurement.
{"material": "P-31m Ta₂N(10-10) on R-3m Sb(0001)", "family": "joints between two conductors", "design": {"substrate": "Sb", "film": "Ta2N", "fit": 1}, "method": "One abrupt interface between two stoichiometric slabs in vacuum, at 0 K, with the film strained to the substrate. Indices are on the axes of each space group's standard setting. Each crystal was relaxed beforehand in r²SCAN+rVV10 in VASP. The learned potential PET-MAD ranked its faces and endings, and with D3 chose the arrangement, and but for magnetic metals and some other magnets set the film's thinning and inner displacements and each slab's far face, which DFT holds as they are. r²SCAN+rVV10 in our DFT code (PAW, 480 eV, dipole correction) relaxed up to 6 Å on each side of the interface, and the same atoms of each slab alone, for up to three pairs of endings. The values are those of the pair with the highest work of separation less the cost of its two cuts, which is the potential's less what the bare slabs gain in DFT.", "check_against_measurements": {"summary": "The works were compared with published values for 30 pairs. The 6 pairs of solid elements, whose values rest on estimated surface energies, were 0.27 J/m² off (root mean square), but the 24 of a metal on a carbide, nitride or boride, mostly measured as liquid drops and then raised by 28% (the median by which the solid metals' calculated surface energies exceed their liquids' measured surface tensions), were 1.3 J/m² too high on average, and their differences hardly beat predicting none (1.15 against 1.26 J/m²). The work functions of 41 faces, nearly all of elements, were 0.31 eV off, and 0.11 eV too low on average. Works between other compounds, and the distance, are unchecked. About a fifth of the library was added after this comparison: most of its magnets, ordered alloys and semimetals, every crystal of over 24 atoms, and those with Pr, Nd or a noble gas.", "properties": {"work of separation": {"bar": "missed, with an error in a change of 1.18 J/m², against a bar of 0.45 and 1.44 for predicting no change", "least_change_taken_as_resolved": "1.45 J/m²"}, "contact potential": {"bar": "missed, with an error in a change of 0.41 eV, against a bar of 0.30 and 0.82 for predicting no change", "least_change_taken_as_resolved": "0.45 eV"}}}, "warnings": ["Nothing tests how far the two crystals would react in time, or whether this interface could be grown. Other faces, endings or oxygen contents can give very different values."], "caution": "Some of these results are doubtful; see the notes after them.", "substrate": {"formula": "Sb", "space_group": "R-3m", "lattice_lengths_A": [4.33, 4.33, 11.337], "face": "(0001)", "cells_in_the_ending": 1, "outer_planes_before_relaxing": "Sb, Sb at 1.5 Å", "bare_work_function_eV": 4.25}, "film": {"formula": "Ta2N", "space_group": "P-31m", "lattice_lengths_A": [5.279, 5.279, 4.923], "face": "(10-10)", "cells_in_the_ending": 1, "outer_planes_before_relaxing": "Ta₂N, Ta₂N at 1.5 Å", "on_the_relaxed_bare_face": "each element's outermost atom lies at a depth of 0.0 Å for N and 0.1 Å for Ta", "note": "The lattice lengths are the unstrained crystal's, and the bare levels the strained film's.", "bare_work_function_eV": 4.22}, "fit": "5 cells of Ta₂N(10-10) on 8 of Sb(0001), with [2-42-3] along [41-50], in 129.9 Å² and 199 atoms; the film is strained by +5.0% and −4.8% in the plane and +0.4% along its normal", "values": {"work_of_separation_J_per_m2": 1.9, "shortest_distance_across_A": 2.73, "contact_potential_eV": -0.03}, "standard_errors": {}, "definitions": {"work_of_separation_J_per_m2": "The energy to part the interface into two relaxed slabs, with the film still strained.", "shortest_distance_across_A": "The shortest distance between an atom of the substrate and one of the film.", "contact_potential_eV": "The film's work function less the substrate's, on the bare faces that join."}, "search": ["the learned potential PET-MAD, with D3's dispersion, relaxed 32 placings, and has a work of separation of 1.95 J/m² for this one", "Sb ends, before relaxing and in one cell of its face, in Sb, Sb at 1.5 Å", "Ta₂N ends, before relaxing and in one cell of its face, in Ta₂N, Ta₂N at 1.5 Å"], "other_endings": [], "bonding": "shortest distance across 2.73 Å (Ta–Sb, the film's atom first); contacts within 1.17 times their covalent radii and 0.7 Å of both atoms' shortest: Ta–Sb 20.8 per nm² at 2.73–3.48 Å", "structure": {"cell_A": [[-2.165, 11.249, 0.0], [-10.824, -3.75, 0.0], [0.0, 0.0, 40.32]], "symbols": "Sb Sb Sb Sb Sb Sb Sb Sb Sb Sb Sb Sb Sb Sb Sb Sb Sb Sb Sb Sb Sb Sb Sb Sb Sb Sb Sb Sb Sb Sb Sb Sb Sb Sb Sb Sb Sb Sb Sb Sb Sb Sb Sb Sb Sb Sb Sb Sb Sb Sb Sb Sb Sb Sb Sb Sb Sb Sb Sb Sb Sb Sb Sb Sb Ta Ta N Ta Ta N Ta Ta N Ta Ta N Ta Ta N Ta Ta N Ta Ta N Ta Ta N Ta Ta N Ta Ta N Ta Ta N Ta Ta N Ta Ta N Ta Ta N Ta Ta N Ta Ta N Ta Ta N Ta Ta N Ta Ta N Ta Ta N Ta Ta N Ta Ta N Ta Ta N Ta Ta N Ta Ta N Ta Ta N Ta Ta N Ta Ta N Ta Ta N Ta Ta N Ta Ta N Ta Ta N Ta Ta N Ta Ta N Ta Ta N Ta Ta N Ta Ta N Ta Ta N Ta Ta N Ta Ta N Ta Ta N Ta Ta N Ta Ta N Ta Ta N Ta Ta N", "substrate_atoms": 64, "positions_from_the_learned_potential_A": [[-8.66, 0.01, 6.63], [-6.49, 1.25, 8.13], [-8.65, 2.5, 10.45], [-6.49, 3.75, 11.94], [-6.49, 1.25, 14.2], [-8.72, 2.53, 15.76], [-8.9, 0.05, 17.75], [-6.8, 1.32, 19.53], [-10.82, 3.75, 6.63], [-8.66, 5.0, 8.13], [-10.82, 6.25, 10.45], [-8.66, 7.5, 11.94], [-8.66, 5.0, 14.2], [-10.8, 6.25, 15.64], [-10.83, 3.86, 17.88], [-8.83, 4.78, 19.76], [-4.33, 0.01, 6.63], [-2.16, 1.25, 8.13], [-4.32, 2.5, 10.45], [-2.16, 3.75, 11.94], [-2.16, 1.25, 14.2], [-4.36, 2.54, 15.75], [-4.28, 0.39, 18.44], [-1.59, 0.94, 19.49], [-6.49, 3.75, 6.63], [-4.33, 5.0, 8.13], [-6.49, 6.25, 10.45], [-4.33, 7.5, 11.94], [-4.33, 5.0, 14.2], [-6.51, 6.27, 15.69], [-6.49, 3.78, 18.07], [-4.16, 4.01, 19.86], [-8.66, 7.5, 6.63], [-6.49, 8.75, 8.13], [-6.49, -1.25, 10.45], [-4.33, -0.0, 11.94], [-6.49, 8.75, 14.2], [-6.57, -1.29, 15.81], [-8.65, 7.44, 17.8], [-7.56, 9.27, 19.74], [-10.82, -3.74, 6.63], [-8.66, -2.49, 8.13], [-10.82, -1.25, 10.45], [-8.66, -0.0, 11.94], [-8.66, -2.5, 14.2], [-10.8, -1.33, 15.78], [-12.86, 7.32, 17.47], [-8.76, -2.53, 19.03], [-2.16, 3.75, 6.63], [-10.82, 1.25, 8.13], [-2.16, 6.25, 10.45], [-10.82, 3.75, 11.94], [-10.82, 1.25, 14.2], [-2.16, 6.21, 15.72], [-1.93, 3.51, 17.99], [-11.01, 1.58, 19.6], [-4.33, 7.5, 6.63], [-2.16, 8.75, 8.13], [-4.32, 10.0, 10.45], [-2.16, 11.25, 11.94], [-2.16, 8.75, 14.2], [-4.35, 10.01, 15.69], [-4.78, 7.0, 19.14], [-2.73, 8.78, 19.77], [-7.76, -1.87, 33.57], [-8.91, 1.93, 33.58], [-8.33, 0.03, 33.69], [-9.77, -0.66, 32.19], [-6.89, 0.72, 32.2], [-8.76, 8.28, 32.21], [-9.1, 1.99, 30.61], [-7.57, -1.93, 30.61], [-8.33, 0.03, 30.65], [-6.93, 0.7, 29.11], [-9.74, -0.64, 29.11], [-8.98, -2.6, 29.1], [-9.11, 1.99, 27.57], [-7.55, -1.93, 27.58], [-5.95, -0.35, 27.57], [-9.73, -0.64, 26.04], [-6.92, 0.7, 26.04], [-7.68, 2.65, 26.04], [-7.56, -1.94, 24.55], [-9.1, 1.99, 24.53], [-8.32, 0.03, 24.51], [-9.79, -0.65, 23.01], [-6.87, 0.71, 22.99], [-5.29, 2.25, 22.89], [-8.96, 1.93, 21.54], [-7.69, -1.87, 21.56], [-8.36, 0.01, 21.6], [-11.22, 4.13, 33.57], [-10.21, -3.32, 33.58], [-11.79, 6.03, 33.69], [-2.41, 9.08, 32.19], [-10.35, 6.72, 32.2], [-10.06, 3.03, 32.21], [-10.4, -3.26, 30.61], [-11.03, 4.07, 30.61], [-11.79, 6.03, 30.65], [-10.39, 6.7, 29.11], [-2.38, 9.11, 29.11], [-1.62, 7.15, 29.1], [-10.41, -3.26, 27.57], [-11.01, 4.07, 27.58], [-9.41, 5.65, 27.57], [-2.39, 9.11, 26.02], [-10.39, 6.69, 26.03], [-8.98, -2.6, 26.05], [-11.05, 4.08, 24.51], [-10.38, -3.27, 24.53], [-11.8, 6.02, 24.48], [-2.43, 9.09, 22.92], [-10.33, 6.7, 22.98], [-8.74, 8.26, 22.95], [-10.24, -3.29, 21.5], [-11.2, 4.1, 21.44], [-11.73, 6.06, 21.54], [-1.7, 2.63, 33.57], [-2.85, 6.43, 33.58], [-2.27, 4.53, 33.69], [-3.71, 3.83, 32.19], [-11.65, 1.47, 32.2], [-0.54, 1.53, 32.21], [-3.04, 6.49, 30.61], [-1.51, 2.57, 30.61], [-2.27, 4.53, 30.65], [-11.69, 1.45, 29.11], [-3.68, 3.86, 29.11], [-2.92, 1.9, 29.1], [-3.05, 6.49, 27.57], [-1.49, 2.57, 27.58], [-10.71, 0.4, 27.57], [-3.68, 3.86, 26.04], [-11.69, 1.46, 26.04], [-1.62, 7.16, 26.04], [-1.5, 2.57, 24.56], [-3.02, 6.49, 24.51], [-2.27, 4.53, 24.51], [-3.75, 3.83, 23.01], [-11.62, 1.48, 23.01], [-10.08, 3.05, 22.92], [-2.96, 6.38, 21.47], [-1.63, 2.64, 21.61], [-2.23, 4.52, 21.67], [-5.16, 8.63, 33.57], [-4.15, 1.18, 33.58], [-3.57, -0.72, 33.69], [-5.01, -1.41, 32.19], [-2.12, -0.03, 32.2], [-4.0, 7.53, 32.21], [-4.34, 1.24, 30.61], [-4.97, 8.57, 30.61], [-3.57, -0.72, 30.65], [-2.16, -0.05, 29.11], [-4.97, -1.39, 29.11], [-6.38, 7.9, 29.1], [-4.35, 1.24, 27.57], [-4.95, 8.57, 27.58], [-3.35, 10.15, 27.57], [-4.97, -1.39, 26.03], [-2.17, -0.05, 26.04], [-2.93, 1.9, 26.04], [-4.96, 8.57, 24.53], [-4.34, 1.23, 24.52], [-3.57, -0.72, 24.49], [-5.02, -1.38, 22.97], [-2.11, -0.04, 23.0], [-0.52, 1.52, 22.96], [-4.16, 1.23, 21.37], [-5.13, 8.63, 21.51], [-3.54, -0.69, 21.6], [-6.46, 3.38, 33.57], [-7.61, 7.18, 33.58], [-7.03, 5.28, 33.69], [-8.47, 4.58, 32.19], [-5.59, 5.97, 32.2], [-5.3, 2.28, 32.21], [-7.8, 7.24, 30.61], [-6.27, 3.32, 30.61], [-7.03, 5.28, 30.65], [-5.63, 5.95, 29.11], [-8.44, 4.61, 29.11], [-7.68, 2.65, 29.1], [-7.81, 7.24, 27.57], [-6.25, 3.32, 27.58], [-4.65, 4.9, 27.57], [-8.44, 4.61, 26.04], [-5.63, 5.95, 26.04], [-6.38, 7.91, 26.05], [-6.28, 3.31, 24.53], [-7.79, 7.23, 24.54], [-7.04, 5.26, 24.51], [-8.49, 4.58, 23.0], [-5.57, 5.97, 23.03], [-4.01, 7.52, 22.91], [-7.66, 7.13, 21.54], [-6.43, 3.34, 21.51], [-6.96, 5.27, 21.63]], "relaxed_positions_A": [[-8.66, 0.01, 6.63], [-6.49, 1.25, 8.13], [-8.65, 2.5, 10.45], [-6.49, 3.75, 11.94], [-6.49, 1.25, 14.2], [-8.66, 2.52, 15.76], [-9.25, -0.36, 18.08], [-7.4, 1.41, 19.62], [-10.82, 3.75, 6.63], [-8.66, 5.0, 8.13], [-10.82, 6.25, 10.45], [-8.66, 7.5, 11.94], [-8.66, 5.0, 14.2], [-10.77, 6.3, 15.67], [-10.73, 4.08, 17.93], [-8.7, 5.32, 19.63], [-4.33, 0.01, 6.63], [-2.16, 1.25, 8.13], [-4.32, 2.5, 10.45], [-2.16, 3.75, 11.94], [-2.16, 1.25, 14.2], [-4.34, 2.5, 15.72], [-4.7, 0.42, 19.19], [-1.55, 0.55, 20.04], [-6.49, 3.75, 6.63], [-4.33, 5.0, 8.13], [-6.49, 6.25, 10.45], [-4.33, 7.5, 11.94], [-4.33, 5.0, 14.2], [-6.49, 6.25, 15.72], [-6.69, 3.76, 18.25], [-4.31, 3.5, 20.13], [-8.66, 7.5, 6.63], [-6.49, 8.75, 8.13], [-6.49, -1.25, 10.45], [-4.33, 0.0, 11.94], [-6.49, 8.75, 14.2], [-6.52, -1.23, 15.74], [-8.6, 7.55, 17.83], [-7.7, 9.1, 20.15], [-10.82, -3.74, 6.63], [-8.66, -2.49, 8.13], [-10.82, -1.25, 10.45], [-8.66, 0.0, 11.94], [-8.66, -2.5, 14.2], [-10.82, -1.27, 15.67], [-12.62, 6.31, 18.06], [-8.77, -2.85, 19.38], [-2.16, 3.75, 6.63], [-10.82, 1.25, 8.13], [-2.16, 6.25, 10.45], [-10.82, 3.75, 11.94], [-10.82, 1.25, 14.2], [-2.15, 6.26, 15.75], [-1.21, 3.38, 19.1], [-11.15, 2.19, 20.08], [-4.33, 7.5, 6.63], [-2.16, 8.75, 8.13], [-4.32, 10.0, 10.45], [-2.16, 11.25, 11.94], [-2.16, 8.75, 14.2], [-4.33, 9.99, 15.74], [-5.02, 6.46, 19.92], [-3.17, 8.54, 20.13], [-7.73, -1.98, 34.07], [-8.88, 1.82, 34.07], [-8.3, -0.08, 34.19], [-9.75, -0.77, 32.68], [-6.86, 0.61, 32.69], [-8.74, 8.17, 32.7], [-9.07, 1.88, 31.1], [-7.54, -2.04, 31.1], [-8.3, -0.08, 31.14], [-6.9, 0.59, 29.61], [-9.71, -0.75, 29.6], [-8.95, -2.71, 29.6], [-9.09, 1.88, 28.06], [-7.52, -2.04, 28.07], [-5.92, -0.45, 28.06], [-9.71, -0.73, 26.53], [-6.9, 0.57, 26.53], [-7.65, 2.54, 26.55], [-7.54, -2.07, 25.02], [-9.06, 1.89, 25.02], [-8.3, -0.09, 25.01], [-9.77, -0.74, 23.47], [-6.85, 0.56, 23.48], [-5.25, 2.14, 23.41], [-8.95, 1.79, 22.02], [-7.7, -2.03, 22.03], [-8.31, -0.12, 22.1], [-11.2, 4.02, 34.07], [-10.18, -3.43, 34.07], [-11.77, 5.92, 34.19], [-2.38, 8.97, 32.68], [-10.32, 6.61, 32.69], [-10.03, 2.92, 32.7], [-10.37, -3.37, 31.1], [-11.0, 3.96, 31.1], [-11.77, 5.92, 31.14], [-10.36, 6.59, 29.61], [-2.35, 9.0, 29.6], [-1.59, 7.04, 29.6], [-10.38, -3.37, 28.06], [-10.99, 3.96, 28.07], [-9.39, 5.54, 28.06], [-2.35, 9.02, 26.53], [-10.37, 6.57, 26.53], [-8.95, -2.7, 26.55], [-11.0, 3.94, 25.04], [-10.36, -3.35, 25.02], [-11.77, 5.92, 25.01], [-2.39, 9.02, 23.48], [-10.29, 6.58, 23.49], [-8.72, 8.15, 23.41], [-10.21, -3.42, 22.04], [-11.16, 4.04, 22.09], [-11.74, 5.94, 22.11], [-1.67, 2.52, 34.07], [-2.82, 6.32, 34.07], [-2.24, 4.42, 34.19], [-3.68, 3.73, 32.68], [-11.62, 1.36, 32.69], [-0.51, 1.42, 32.7], [-3.01, 6.38, 31.1], [-1.48, 2.46, 31.1], [-2.24, 4.42, 31.14], [-11.66, 1.34, 29.61], [-3.65, 3.75, 29.6], [-2.89, 1.79, 29.6], [-3.02, 6.38, 28.06], [-1.46, 2.46, 28.07], [-10.68, 0.3, 28.06], [-3.65, 3.76, 26.54], [-11.67, 1.33, 26.54], [-1.6, 7.05, 26.56], [-1.47, 2.44, 25.03], [-3.01, 6.4, 25.03], [-2.25, 4.42, 25.02], [-3.69, 3.76, 23.49], [-11.61, 1.33, 23.53], [-10.05, 2.9, 23.44], [-2.81, 6.35, 22.03], [-1.61, 2.54, 22.0], [-2.23, 4.45, 22.14], [-5.13, 8.52, 34.07], [-4.12, 1.07, 34.07], [-3.54, -0.83, 34.19], [-4.98, -1.52, 32.68], [-2.1, -0.14, 32.69], [-3.97, 7.42, 32.7], [-4.31, 1.13, 31.1], [-4.94, 8.46, 31.1], [-3.54, -0.83, 31.14], [-2.14, -0.16, 29.61], [-4.95, -1.5, 29.6], [-6.36, 7.79, 29.6], [-4.32, 1.13, 28.06], [-4.93, 8.46, 28.07], [-3.32, 10.04, 28.06], [-4.94, -1.49, 26.54], [-2.14, -0.17, 26.54], [-2.89, 1.8, 26.55], [-4.94, 8.44, 25.04], [-4.31, 1.15, 25.03], [-3.54, -0.83, 25.01], [-5.0, -1.48, 23.5], [-2.09, -0.17, 23.49], [-0.53, 1.42, 23.41], [-4.1, 1.1, 21.96], [-5.16, 8.49, 22.07], [-3.54, -0.83, 22.14], [-6.43, 3.27, 34.07], [-7.59, 7.07, 34.07], [-7.01, 5.17, 34.19], [-8.45, 4.48, 32.68], [-5.56, 5.86, 32.69], [-5.27, 2.17, 32.7], [-7.78, 7.13, 31.1], [-6.24, 3.21, 31.1], [-7.0, 5.17, 31.14], [-5.6, 5.84, 29.61], [-8.41, 4.5, 29.6], [-7.66, 2.54, 29.6], [-7.79, 7.13, 28.06], [-6.22, 3.21, 28.07], [-4.62, 4.79, 28.06], [-8.41, 4.52, 26.53], [-5.6, 5.82, 26.54], [-6.36, 7.79, 26.55], [-6.24, 3.18, 25.03], [-7.75, 7.14, 25.01], [-7.0, 5.16, 25.02], [-8.47, 4.47, 23.48], [-5.55, 5.81, 23.49], [-3.98, 7.41, 23.43], [-7.6, 7.01, 22.01], [-6.45, 3.18, 22.06], [-7.0, 5.1, 22.14]], "largest_force_eV_per_A": 0.051}, "notes_on_the_results": {"warnings": ["Sb has few states at its Fermi level, which its faces, strain or doping can therefore move, and it's calculated without spin–orbit coupling.", "The joined cell has rearranged, moving an atom of Sb in Sb by 2.3 Å, and another search could end elsewhere."]}, "run_times": ["structure search with the learned potential PET-MAD and D3 (199 atoms): 217 s on 16 vCPUs (Intel Xeon).", "r²SCAN+rVV10 relaxation of a slab in our DFT code, 4 runs (64 to 199 atoms): 119 to 3,846 s each on 16 vCPUs (Intel Xeon).", "r²SCAN+rVV10 single point of a slab in our DFT code (199 atoms): 889 s on 60 vCPUs (Intel Xeon).", "r²SCAN+rVV10 single point of a slab in our DFT code, 2 runs (64 to 135 atoms): 77 to 483 s each on 16 vCPUs (AMD EPYC, Intel Xeon)."]}